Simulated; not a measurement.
{"formula": "Cs6O2Te", "space_group": "P31m", "property": "band gap", "method": {"name": "HSE06, without phonons or spin–orbit coupling, but for the values that name the coupling", "program": "dft", "known_error": "In our tests on 150 semiconductors to which it gave 1 to 4 eV, HSE06 missed the measured gap by 0.3 eV on average, and was up to about 1 eV too narrow in ionic ones."}, "notes": ["The change that spin–orbit coupling makes to the gap is from HSE06 made self-consistent with it.", "In our tests on 16 gaps under 4 eV, HSE06 with the coupling was 0.2 eV narrower than measured on average, and it can be 1 eV narrower in an ionic crystal."], "structure": {"cell": {"a": 7.496, "c": 7.599}, "sites": [["Cs", "3c", 0.423, 0, 0], ["Cs", "3c", 0.5362, 0, 0.4652], ["O", "2b", "1/3", "2/3", 0.2275], ["Te", "1a", 0, 0, 0.7006]], "relaxed_in": "r²SCAN+rVV10", "starting_structure": "a calculated one, made by putting other elements into a structure from the Materials Project or the Crystallography Open Database and relaxing it with the learned potential PET-OMat"}, "values": {"band_gap_eV": 2.48, "gap_type": "indirect", "valence_top_at": "K", "conduction_bottom_at": "Γ", "least_direct_gap_eV": 2.53, "least_direct_gap_at": "Γ", "band_gap_with_spin_orbit_eV": 2.36, "gap_type_with_spin_orbit": "indirect, but nearly direct", "least_direct_gap_with_spin_orbit_eV": 2.39}, "ground_state": {"method": "r²SCAN+rVV10", "program": "dft", "energy_above_hull_meV_per_atom": 53, "band_gap_eV": 1.79, "band_gap_with_spin_orbit_eV": 1.75, "magnetic_order": "none"}, "notes_on_the_results": {"notes": ["The remaining notes are on the crystal's structure and ground state.", "Started from a learned potential's guess instead, DFT relaxes the crystal into another form, with space group P31m and 38.29 Å³ per atom, which is 5 meV per atom lower."]}, "run_times": {"this_property": ["HSE06 single point with band energies, 2 runs (9 atoms): 18 s (12 k-points, bands at 2 k-points) and 40 s (3×3×3 k-mesh, bands at 4 k-points) on 16 vCPUs (Intel Xeon).", "HSE06+SOC single point with band energies (9 atoms, 12 k-points, bands at 2 k-points): 2.6 min on 16 vCPUs (Intel Xeon).", "Together these used 58 vCPU-minutes."]}}